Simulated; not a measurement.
{"formula": "CsCd4As3", "space_group": "P4/mmm", "property": "surface energy and band edges", "of": {"face": "(1 0 2)", "termination": "Cd, with Cd at 0.53 Å and As at 0.77 Å beneath it as cut"}, "method": {"name": "r²SCAN+rVV10 on a slab, with HSE06 for the band edges that are marked so", "program": "dft", "known_error": "In our tests on ten faces, ionisation energies were on average 0.4 eV off in HSE06 and 0.8 in r²SCAN, and up to 1.1 and 1.7 too low (MgO), and seven faces' affinities 0.3 and 0.4 eV off on average, and up to 0.9 and 1.2; the surface energy is untested."}, "notes": ["The cut breaks 6.3 Cd–As (2.70 to 2.86 Å) and 6.3 Cs–As (3.83 Å) bonds per nm², besides 6.3 Cd–Cd (3.18 Å) contacts, for the two new faces together.", "The slab is bare and stoichiometric. A learned potential (PET-OMat) chose its cut and starting positions, from which r²SCAN+rVV10 relaxed it, with its middle held. A reconstruction may have been missed."], "caution": "The crystal's structure or ground state is in some doubt; see the notes after the results.", "structure": {"cell": {"a": 4.498, "c": 10.788}, "sites": [["Cs", "1a", 0, 0, 0], ["Cd", "4i", 0, 0.5, 0.3365], ["As", "1b", 0, 0, 0.5], ["As", "2h", 0.5, 0.5, 0.1981]], "relaxed_in": "r²SCAN+rVV10", "starting_structure": "a measured one from the Crystallography Open Database", "slab": {"atoms": 40, "thickness_A": 17.3, "surface_cell": {"a": 4.5, "b": 14.05, "gamma": 90.0}}}, "values": {"surface_energy_J_per_m2": 0.46, "ionisation_energy_eV": 4.02, "electron_affinity_eV": 3.42, "ionisation_energy_hse06_eV": 4.08, "electron_affinity_hse06_eV": 3.24, "gap_at_face_eV": 0.61, "tensile_surface_stress_averaged_over_directions_N_per_m": 0.2, "outer_atoms_move_out_from_slab_middle_A": {"Cd": -0.64}}, "ground_state": {"method": "r²SCAN+rVV10", "program": "dft", "energy_above_hull_meV_per_atom": 0, "magnetic_order": "none"}, "notes_on_the_results": {"notes": ["The remaining notes are on the crystal's structure and ground state.", "An estimate puts this formula's other structure higher. It rests on a stored DFT result in the DFT code's r²SCAN, shifted by a fit to the scale of the DFT code's r²SCAN+rVV10. Only the shift depends on a structure that a learned potential relaxed.", "At its size, the gap in r²SCAN+rVV10 is typically 20 to 40% too narrow, by our tests, and can be under half the real one."]}, "run_times": {"this_property": ["The learned potential PET-OMat, first guess at the structure, which DFT may not use (8 atoms): 9 s on 4 vCPUs (AMD EPYC).", "The learned potential PET-OMat, screening and relaxations of candidate slabs, 3 runs (at most 128 atoms): from 50 s (1 face) to 4.1 min (13 faces) on 16 vCPUs (AMD EPYC), summing to 6.7 min.", "r²SCAN+rVV10 relaxation in a fixed cell, 6 runs (cell with vacuum): from 9 s (16 atoms, 16 k-points, 5 steps) to 2.1 min (80 atoms, 6 k-points, 6 steps) on 16 vCPUs (AMD EPYC), summing to 5.0 min.", "r²SCAN+rVV10 single point, 5 runs: from 15 s (16 atoms, 100 k-points) to 33 s (16 atoms, 25 k-points, cell with vacuum) on 4 vCPUs, summing to 1.8 min.", "r²SCAN+rVV10 single point, 7 runs (cell with vacuum): from 18 s (32 atoms, 25 k-points) to 94 s (80 atoms, 12 k-points) on 16 vCPUs, summing to 4.6 min.", "r²SCAN+rVV10 single point with band energies, 3 runs (cell with vacuum): from 26 s (32 atoms, 25 k-points, bands at 10 k-points) to 3.7 min (80 atoms, 12 k-points, bands at 14 k-points) on 16 vCPUs (AMD EPYC), summing to 5.2 min.", "r²SCAN+rVV10 single point with band energies, 2 runs (8 atoms, bands at 1 k-point): 9 s (72 k-points) and 10 s (147 k-points) on 4 vCPUs (Intel Xeon).", "HSE06 single point with band energies (8 atoms, 72 k-points, bands at 1 k-point): 30 s on 16 vCPUs (AMD EPYC).", "HSE06 single point, 3 runs (cell with vacuum): from 28 s (16 atoms, 9 k-points) to 3.2 min (48 atoms, 4 k-points) on 16 vCPUs, summing to 6.2 min.", "Together these used 7.7 vCPU-hours.", "These runs were for 3 cuts of its faces together."]}}